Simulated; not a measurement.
{"formula": "BaB2S4", "space_group": "P2_1/c", "property": "spin–orbit splittings at the band edges", "method": {"name": "r²SCAN with spin–orbit coupling", "program": "dft", "known_error": "In our tests on 11 semiconductors with no atom heavier than tellurium, r²SCAN's split-off energies were typically 5% under the measured ones (in Carrier and Wei, arXiv:cond-mat/0403409), while its gaps are usually too narrow, and its spin splittings have had only one test against measurement (Sakano et al., arXiv:1205.3005)."}, "notes": ["The bands, and so the gap, were made self-consistent with spin–orbit coupling, with no atom moved.", "The crystal has an inversion, which with time reversal keeps every level twofold, so no band's spins are split.", "The remaining notes are on the crystal's structure and ground state.", "The gap in r²SCAN is typically 20 to 30% too narrow, by our tests."], "caution": "The crystal's structure or ground state is in some doubt; see the notes after the results.", "structure": {"cell": {"a": 6.811, "b": 14.491, "c": 6.16, "beta": 110.57}, "sites": [["Ba", "4e", 0.1889, 0.1027, 0.316], ["B", "4e", 0.2748, 0.7296, 0.8087], ["B", "4e", 0.4625, 0.5848, 0.5594], ["S", "4e", 0.0987, 0.7354, 0.9959], ["S", "4e", 0.2813, 0.0093, 0.8503], ["S", "4e", 0.3611, 0.603, 0.8096], ["S", "4e", 0.4782, 0.1951, 0.0686]], "relaxed_in": "r²SCAN", "starting_structure": "a guess, made by putting other elements into another crystal's structure, and relaxing or resizing it with learned potentials"}, "values": {"r²SCAN_gap_without_the_coupling_eV": 2.98, "r²SCAN_gap_with_the_coupling_eV": 2.98, "valence_top_at": "Γ", "conduction_bottom_at": "Γ", "valence_spin_splitting_meV": 0, "valence_spin_splitting_coefficient_α_eV_Å": 0, "conduction_spin_splitting_meV": 0, "conduction_spin_splitting_coefficient_α_eV_Å": 0}, "ground_state": {"method": "r²SCAN", "program": "dft", "energy_above_hull_meV_per_atom": 12, "magnetic_order": "none"}, "notes_on_the_results": {"notes": ["Without the coupling, neither edge is a threefold level that lies clear of the other bands, so no split-off energy is given.", "The remaining notes are on the crystal's structure and ground state.", "The crystal lies 12 meV per atom above another structure of this formula, a measured one (COD 1510637) in space group Cc."]}, "run_times": {"this_property": ["r²SCAN+SOC single point with band energies (28 atoms, 18 k-points, with a search for the band edges over many further k-points): 30 s on 16 vCPUs (AMD EPYC)."]}}